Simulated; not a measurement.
{"formula": "Zn(AsF6)F", "space_group": "Imma", "property": "refractive index and optical absorption", "method": {"name": "r²SCAN by independent particles, moved to HSE06's gap, without excitons, local fields, phonons or spin–orbit coupling", "program": "dft", "known_error": "In our tests on 54 crystals with direct gaps over 1.2 eV, it missed the refractive index measured below the gap by 3% on average, while Abbe numbers were about a quarter too high, and absorption near the edge was often only half the measured."}, "notes": ["The onsets rest on HSE06's gap, which is too narrow in such halides, and leave out excitons, which lower a real edge and so take back part of that error. In our tests on five, that gap lay from 1.5 eV under the measured edge of absorption to 0.3 above it.", "The remaining notes are on the crystal's structure and ground state.", "The gap of a halide in r²SCAN is typically 25 to 35% too narrow, by our tests."], "values": {"refractive_index_at_long_wavelengths": 1.4, "electronic_permittivity": 1.97, "refractive_index_at_589_nm": 1.41, "birefringence_at_long_wavelengths": 0.008, "birefringence_at_589_nm": 0.008, "abbe_number": 90, "onset_of_direct_absorption_at_1_per_μm_eV": 7.34, "onset_above_band_gap_eV": 1.0, "onset_of_direct_absorption_at_10_per_μm_eV": 7.98, "direct_absorption_at_589_nm_per_μm": 0, "efficiency_of_an_ideal_solar_cell_0.5_μm_thick_by_direct_absorption_percent": 0.0}, "structure": {"cell": {"a": 7.064, "b": 10.792, "c": 6.656}, "sites": [["Zn", "4c", 0.25, 0.25, 0.25], ["As", "4a", 0, 0, 0], ["F", "4e", 0, 0.25, 0.3457], ["F", "8h", 0, 0.0249, 0.7475], ["F", "16j", 0.1768, 0.1141, 0.0288]], "relaxed_in": "r²SCAN", "starting_structure": "a guess, made by putting other elements into another crystal's structure, and relaxing or resizing it with learned potentials"}, "ground_state": {"method": "r²SCAN", "program": "dft", "energy_above_hull_meV_per_atom": 1, "magnetic_order": "none"}, "notes_on_the_results": {"notes": ["Every transition is moved up by 1.76 eV, which makes the least direct gap 6.34 eV, as in HSE06. That is also its band gap.", "The transition across r²SCAN's least direct gap, at Γ, is forbidden or nearly so: its Kane energy 2|p|²/m is under 0.01 eV. The first transition at that point whose mean Kane energy is 1 eV or more lies 1.87 eV higher.", "Direct absorption that is under 1 per μm, but can still matter in a thick piece, begins at the least direct gap of 6.34 eV.", "Some polarisation reaches 1 per μm at 7.22 eV, and at 7.44 eV all of them do, a spread of 0.23 eV. By axis, it is first reached at 7.22 eV along a, 7.44 eV along b and 7.38 eV along c.", "Up to 13 eV, the mean ε₂, smoothed, has peaks of 0.84 at 9.8 eV and 0.81 at 11.1 eV."]}, "run_times": {"this_property": ["HSE06 single point with band energies (18 atoms, 3×3×3 k-mesh, bands at 2 k-points): 15 s on 16 vCPUs (AMD EPYC).", "r²SCAN single point with independent-particle optics, 2 runs (18 atoms, 72 k-points): 11 s (1 k-point for the optics, 35 empty bands) and 95 s (55 empty bands) on 4 vCPUs (AMD EPYC).", "Together these used 11 vCPU-minutes."]}}